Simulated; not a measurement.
{"series": "CHOH*, on the clean faces of conductors", "what_changes": "the face", "about": "These values are gathered from the members' own records, and the series may have further members that aren't given here. A pair of members is compared in the methods that have both. The methods disagree on it if two put it in opposite orders, each by more than any stated margin, and it's otherwise too close to tell if one is within that margin. Signs are counted likewise. A percentage is null where the mean size is within the margin. Agreement between methods doesn't show that they're right.", "quantities": [{"quantity": "the energy of CH4(g) + H2O(g) → CHOH* + 2 H2(g), in eV", "methods_and_checks": ["Plane-wave PAW DFT. rev-vdW-DF2 made the structures and vibrations, from starts that learned potentials proposed, and r²SCAN+rVV10, optB88-vdW and RPBE are single points on those structures. optB88-vdW is close kin to rev-vdW-DF2, so their agreement shows little, and RPBE has no dispersion, so it binds large fragments too weakly. A star marks what is adsorbed. Each fragment is alone in its cell on a clean face, where a film that grows is crowded and rough. Energies are electronic, with no zero-point energy unless they say so. Against 9 binding energies of H, O and small molecules on Ru, Rh and Ir, derived from measurements, the mean absolute error was 0.33 eV (29% of the mean size) in rev-vdW-DF2, 0.49 (43%) in r²SCAN+rVV10, 0.33 (29%) in optB88-vdW and 0.29 (25%) in RPBE. In rev-vdW-DF2, all of them were too strong. RPBE's error is mostly that of NH₃ and two alkanes, which it binds too weakly or not at all. In rev-vdW-DF2, 7 differences between them of over 0.2 eV (0.61 on average) were 25% off, and 100% had the right sign. So rev-vdW-DF2 missed our pass mark (0.2 eV and 25%, with differences under 50% off and 85% right in sign). Trends between faces are barely tested. No measured case had a halogen, a precursor or a large ligand, or was on Mo or a compound."], "members": [{"member": "Al₃Sc(111)", "rev-vdW-DF2": 1.16, "r²SCAN+rVV10": 1.23, "optB88-vdW": 1.1, "RPBE": 1.87}, {"member": "Al₃Ta(110)", "rev-vdW-DF2": 1.77, "r²SCAN+rVV10": 1.93, "optB88-vdW": 1.7, "RPBE": 2.49}, {"member": "Al₃Ti(110)", "rev-vdW-DF2": 1.83, "r²SCAN+rVV10": 1.98, "optB88-vdW": 1.74, "RPBE": 2.55}, {"member": "C49-TiSi₂(021)", "rev-vdW-DF2": 1.49, "r²SCAN+rVV10": 1.64, "optB88-vdW": 1.46, "RPBE": 2.31}, {"member": "C54-TiSi₂(111)", "rev-vdW-DF2": 1.84, "r²SCAN+rVV10": 2.02, "optB88-vdW": 1.83, "RPBE": 2.57}, {"member": "C54-TiSi₂(131)", "rev-vdW-DF2": 0.95, "r²SCAN+rVV10": 1.04, "optB88-vdW": 0.92, "RPBE": 1.75}, {"member": "Co(0001)", "note": "In DFT 1 of its 4 starts didn't stay whole, and the lowest of those became COH* + H*, so this minimum may be a high and short-lived one, whose energy is no guide to how strongly the face binds it.", "rev-vdW-DF2": 1.47, "r²SCAN+rVV10": 1.78, "optB88-vdW": 1.54, "RPBE": 2.29}, {"member": "CoAl(110)", "note": "In DFT 2 of its 5 starts didn't stay whole, and the lowest of those became COH* + H*, so this minimum may be a high and short-lived one, whose energy is no guide to how strongly the face binds it.", "rev-vdW-DF2": 1.24, "r²SCAN+rVV10": 1.36, "optB88-vdW": 1.25, "RPBE": 1.99}, {"member": "CoSi(100)", "rev-vdW-DF2": 1.41, "r²SCAN+rVV10": 1.45, "optB88-vdW": 1.42, "RPBE": 2.08}, {"member": "CoSi₂(110)", "rev-vdW-DF2": 1.35, "r²SCAN+rVV10": 1.43, "optB88-vdW": 1.31, "RPBE": 1.93}, {"member": "CoSi₂(111)", "rev-vdW-DF2": 1.57, "r²SCAN+rVV10": 1.6, "optB88-vdW": 1.58, "RPBE": 2.16}, {"member": "CsCl-type RuSi(110)", "rev-vdW-DF2": 1.64, "r²SCAN+rVV10": 1.82, "optB88-vdW": 1.64, "RPBE": 2.25}, {"member": "Cu(111)", "rev-vdW-DF2": 2.48, "r²SCAN+rVV10": 2.55, "optB88-vdW": 2.46, "RPBE": 3.11}, {"member": "D0₂₃-ZrAl₃(110)", "rev-vdW-DF2": 1.61, "r²SCAN+rVV10": 1.82, "optB88-vdW": 1.53, "RPBE": 2.1}, {"member": "HfN(100)", "rev-vdW-DF2": 1.89, "r²SCAN+rVV10": 1.84, "optB88-vdW": 1.7, "RPBE": 2.52}, {"member": "HfSi(210)", "rev-vdW-DF2": 1.14, "r²SCAN+rVV10": 1.24, "optB88-vdW": 1.11, "RPBE": 1.95}, {"member": "Ir(100)", "rev-vdW-DF2": 0.64, "r²SCAN+rVV10": 0.66, "optB88-vdW": 0.67, "RPBE": 1.35}, {"member": "Ir(111)", "rev-vdW-DF2": 0.93, "r²SCAN+rVV10": 0.97, "optB88-vdW": 0.92, "RPBE": 1.55}, {"member": "Ir(211)", "rev-vdW-DF2": 0.45, "r²SCAN+rVV10": 0.47, "optB88-vdW": 0.47, "RPBE": 1.1}, {"member": "IrAl(110)", "rev-vdW-DF2": 1.05, "r²SCAN+rVV10": 1.11, "optB88-vdW": 1.08, "RPBE": 1.62}, {"member": "IrSi(011)", "rev-vdW-DF2": 1.33, "r²SCAN+rVV10": 1.42, "optB88-vdW": 1.35, "RPBE": 2.0}, {"member": "MnP-type RhSi(011)", "rev-vdW-DF2": 1.52, "r²SCAN+rVV10": 1.65, "optB88-vdW": 1.51, "RPBE": 2.15}, {"member": "Mo(110)", "note": "In DFT 1 of its 5 starts didn't stay whole, and the lowest of those became COH* + H*, so this minimum may be a high and short-lived one, whose energy is no guide to how strongly the face binds it.", "rev-vdW-DF2": 0.97, "r²SCAN+rVV10": 1.02, "optB88-vdW": 0.99, "RPBE": 1.75}, {"member": "Mo(111)", "rev-vdW-DF2": 1.04, "r²SCAN+rVV10": 1.13, "optB88-vdW": 1.04, "RPBE": 1.76}, {"member": "Mo(321)", "rev-vdW-DF2": 0.91, "r²SCAN+rVV10": 1.03, "optB88-vdW": 0.93, "RPBE": 1.73}, {"member": "Mo₃Si(110)", "rev-vdW-DF2": 1.47, "r²SCAN+rVV10": 1.62, "optB88-vdW": 1.44, "RPBE": 2.23}, {"member": "Mo₅Si₃(110)", "rev-vdW-DF2": 1.41, "r²SCAN+rVV10": 1.55, "optB88-vdW": 1.39, "RPBE": 2.22}, {"member": "NbSi₂(10-12)", "note": "It moves an atom of the slab by 1.11 Å, so it doesn't simply lie on the face as that was cut.", "rev-vdW-DF2": 1.39, "r²SCAN+rVV10": 1.53, "optB88-vdW": 1.33, "RPBE": 2.23}, {"member": "Ni(111)", "rev-vdW-DF2": 1.41, "r²SCAN+rVV10": 1.6, "optB88-vdW": 1.46, "RPBE": 2.18}, {"member": "NiAl(100)", "rev-vdW-DF2": 0.82, "r²SCAN+rVV10": 0.9, "optB88-vdW": 0.7, "RPBE": 1.5}, {"member": "NiAl(110)", "rev-vdW-DF2": 1.91, "r²SCAN+rVV10": 1.98, "optB88-vdW": 1.85, "RPBE": 2.69}, {"member": "NiSi(010)", "rev-vdW-DF2": 1.03, "r²SCAN+rVV10": 0.98, "optB88-vdW": 1.0, "RPBE": 1.76}, {"member": "NiSi(111)", "rev-vdW-DF2": 1.21, "r²SCAN+rVV10": 1.16, "optB88-vdW": 1.2, "RPBE": 1.96}, {"member": "NiSi₂(111)", "rev-vdW-DF2": 1.93, "r²SCAN+rVV10": 2.07, "optB88-vdW": 1.89, "RPBE": 2.52}, {"member": "Ni₂Al₃(10-11)", "rev-vdW-DF2": 1.02, "r²SCAN+rVV10": 1.17, "optB88-vdW": 0.9, "RPBE": 1.61}, {"member": "Pt(111)", "rev-vdW-DF2": 0.99, "r²SCAN+rVV10": 1.0, "optB88-vdW": 1.0, "RPBE": 1.7}, {"member": "PtSi(011)", "rev-vdW-DF2": 1.54, "r²SCAN+rVV10": 1.6, "optB88-vdW": 1.52, "RPBE": 2.1}, {"member": "Rh(100)", "rev-vdW-DF2": 0.92, "r²SCAN+rVV10": 0.96, "optB88-vdW": 0.93, "RPBE": 1.64}, {"member": "Rh(111)", "rev-vdW-DF2": 1.21, "r²SCAN+rVV10": 1.27, "optB88-vdW": 1.21, "RPBE": 1.91}, {"member": "Rh(211)", "note": "In DFT 1 of its 5 starts didn't stay whole, and the lowest of those became COH* + H*, so this minimum may be a high and short-lived one, whose energy is no guide to how strongly the face binds it.", "rev-vdW-DF2": 0.75, "r²SCAN+rVV10": 0.8, "optB88-vdW": 0.75, "RPBE": 1.4}, {"member": "RhAl(110)", "rev-vdW-DF2": 1.62, "r²SCAN+rVV10": 1.74, "optB88-vdW": 1.63, "RPBE": 2.19}, {"member": "Ru(0001)", "note": "In DFT 1 of its 4 starts didn't stay whole, and the lowest of those became COH* + H*, so this minimum may be a high and short-lived one, whose energy is no guide to how strongly the face binds it.", "rev-vdW-DF2": 1.15, "r²SCAN+rVV10": 1.19, "optB88-vdW": 1.17, "RPBE": 1.98}, {"member": "Ru(10-11)", "note": "In DFT 2 of its 5 starts didn't stay whole, and the lowest of those became COH* + H*, so this minimum may be a high and short-lived one, whose energy is no guide to how strongly the face binds it.", "rev-vdW-DF2": 0.9, "r²SCAN+rVV10": 0.93, "optB88-vdW": 0.93, "RPBE": 1.71}, {"member": "Ru(10-15)", "rev-vdW-DF2": 0.85, "r²SCAN+rVV10": 0.91, "optB88-vdW": 0.85, "RPBE": 1.5}, {"member": "RuAl(100)", "rev-vdW-DF2": 1.83, "r²SCAN+rVV10": 1.99, "optB88-vdW": 1.78, "RPBE": 2.54}, {"member": "RuAl(110)", "rev-vdW-DF2": 0.96, "r²SCAN+rVV10": 0.97, "optB88-vdW": 0.98, "RPBE": 1.73}, {"member": "ScSi(010)", "rev-vdW-DF2": 1.64, "r²SCAN+rVV10": 1.81, "optB88-vdW": 1.56, "RPBE": 2.32}, {"member": "TaSi₂(10-12)", "note": "It moves an atom of the slab by 1.13 Å, so it doesn't simply lie on the face as that was cut.", "rev-vdW-DF2": 1.39, "r²SCAN+rVV10": 1.5, "optB88-vdW": 1.32, "RPBE": 2.23}, {"member": "TiN(100)", "rev-vdW-DF2": 2.08, "r²SCAN+rVV10": 2.18, "optB88-vdW": 2.05, "RPBE": 2.91}, {"member": "Ti₅Si₃(0001)", "note": "It has no spin in r²SCAN+rVV10, which would make the slab a stronger magnet. Its energy includes rev-vdW-DF2's change with spin less the clean slab's, of -0.03 eV. It had the program's warning on its electronic state: unconfirmed state.", "rev-vdW-DF2": 0.32, "r²SCAN+rVV10": 0.38, "optB88-vdW": 0.33, "RPBE": 1.19}, {"member": "W(110)", "note": "In DFT 1 of its 5 starts didn't stay whole, and the lowest of those became CH* + OH*, so this minimum may be a high and short-lived one, whose energy is no guide to how strongly the face binds it.", "rev-vdW-DF2": 0.8, "r²SCAN+rVV10": 0.79, "optB88-vdW": 0.85, "RPBE": 1.57}, {"member": "ZrSi₂(021)", "rev-vdW-DF2": 1.28, "r²SCAN+rVV10": 1.4, "optB88-vdW": 1.27, "RPBE": 2.03}, {"member": "hexagonal MoSi₂(10-11)", "rev-vdW-DF2": 1.32, "r²SCAN+rVV10": 1.39, "optB88-vdW": 1.32, "RPBE": 1.85}, {"member": "tetragonal MoSi₂(110)", "rev-vdW-DF2": 1.43, "r²SCAN+rVV10": 1.53, "optB88-vdW": 1.42, "RPBE": 2.2}, {"member": "tetragonal MoSi₂(112)", "note": "It moves distant atoms of the slab by up to 0.43 Å, so its energy may include a change of the face itself.", "rev-vdW-DF2": 1.35, "r²SCAN+rVV10": 1.46, "optB88-vdW": 1.34, "RPBE": 1.97}, {"member": "tetragonal WSi₂(112)", "note": "It moves distant atoms of the slab by up to 0.43 Å, so its energy may include a change of the face itself.", "rev-vdW-DF2": 1.29, "r²SCAN+rVV10": 1.36, "optB88-vdW": 1.28, "RPBE": 1.92}, {"member": "β-Mo₂N(001)", "note": "It had the program's warning on its electronic state: density in vacuum. In DFT 1 of its 5 starts didn't stay whole, and the lowest of those became CH* + OH*, so this minimum may be a high and short-lived one, whose energy is no guide to how strongly the face binds it.", "rev-vdW-DF2": 1.03, "r²SCAN+rVV10": 1.09, "optB88-vdW": 1.01, "RPBE": 1.94}, {"member": "γ-TiAl(110)", "note": "In DFT 2 of its 5 starts didn't stay whole, and the lowest of those became CH* + OH*, so this minimum may be a high and short-lived one, whose energy is no guide to how strongly the face binds it.", "rev-vdW-DF2": 1.5, "r²SCAN+rVV10": 1.65, "optB88-vdW": 1.49, "RPBE": 2.31}, {"member": "δ-Ni₂Si(100)", "rev-vdW-DF2": 1.6, "r²SCAN+rVV10": 1.73, "optB88-vdW": 1.57, "RPBE": 2.21}, {"member": "ε-TaN(10-11)", "note": "In DFT 1 of its 5 starts didn't stay whole, and the lowest of those became CH* + OH*, so this minimum may be a high and short-lived one, whose energy is no guide to how strongly the face binds it.", "rev-vdW-DF2": 0.41, "r²SCAN+rVV10": 0.44, "optB88-vdW": 0.34, "RPBE": 1.15}, {"member": "η₂-CuAl(001)", "rev-vdW-DF2": 1.39, "r²SCAN+rVV10": 1.65, "optB88-vdW": 1.22, "RPBE": 2.06}, {"member": "θ-CuAl₂(001)", "rev-vdW-DF2": 0.9, "r²SCAN+rVV10": 0.87, "optB88-vdW": 0.8, "RPBE": 1.53}, {"member": "θ-CuAl₂(101)", "rev-vdW-DF2": 1.81, "r²SCAN+rVV10": 1.89, "optB88-vdW": 1.74, "RPBE": 2.5}], "agreement": {"margin": 0.05, "all methods but RPBE": {"on_each_member's_sign": {"agree": 63, "disagree": 0}, "on_each_pair's_order": {"agree": 1701, "disagree": 29, "too_close_to_tell": 223}}, "all methods": {"on_each_member's_sign": {"agree": 63, "disagree": 0}, "on_each_pair's_order": {"agree": 1591, "disagree": 93, "too_close_to_tell": 269}}, "r²SCAN+rVV10 against rev-vdW-DF2": {"on_each_member's_sign": {"agree": 63, "disagree": 0}, "on_each_pair's_order": {"agree": 1749, "disagree": 7, "too_close_to_tell": 197}, "mean_difference": 0.0903, "mean_absolute_difference_as_percent_of_the_mean_size": 7.4, "mean_absolute_difference_in_changes_between_members_as_percent_of_their_mean_size": 16.5}, "optB88-vdW against rev-vdW-DF2": {"on_each_member's_sign": {"agree": 63, "disagree": 0}, "on_each_pair's_order": {"agree": 1748, "disagree": 5, "too_close_to_tell": 200}, "mean_difference": -0.0233, "mean_absolute_difference_as_percent_of_the_mean_size": 2.9, "mean_absolute_difference_in_changes_between_members_as_percent_of_their_mean_size": 11.2}, "RPBE against rev-vdW-DF2": {"on_each_member's_sign": {"agree": 63, "disagree": 0}, "on_each_pair's_order": {"agree": 1652, "disagree": 57, "too_close_to_tell": 244}, "mean_difference": 0.708, "mean_absolute_difference_as_percent_of_the_mean_size": 54.7, "mean_absolute_difference_in_changes_between_members_as_percent_of_their_mean_size": 22.6}}}]}